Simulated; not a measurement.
{"step": "HCN* → CN* + H*", "face": "Ir(100)", "about": "Part of a network of reactions for the thermal atomic layer deposition of Ir on itself. The slab was cut from the crystal at rev-vdW-DF2's lattice (a = 3.859 Å), and is 7.7 Å thick, with its lowest 60% of atoms held. In rev-vdW-DF2 its surface energy is 22% above that of the lowest face that was tried, (111). In rev-vdW-DF2's tests of this slab with Cl, CO and an adatom, a finer k-mesh than the energies' moved an energy of adsorption by up to 0.009 eV (0.5%), a wider cell (where the site was the same) by 0.02 eV (0.9%), and more held layers by 0.06 eV (3.3%), where the percentages are of those energies' mean size. This face is as it was cut. A real clean Ir(100) takes on a denser, nearly hexagonal top layer, which many adsorbates undo, and which wasn't calculated.", "method": "Plane-wave PAW DFT in our DFT code. rev-vdW-DF2 made the structures and vibrations, from starts that learned potentials proposed, and r²SCAN+rVV10, optB88-vdW and RPBE are single points on those structures. optB88-vdW is close kin to rev-vdW-DF2, so their agreement shows little, and RPBE has no dispersion, so it binds large fragments too weakly. A star marks what is adsorbed. Each fragment is alone in its cell on a clean face, where a film that grows is crowded and rough. Energies are electronic, with no zero-point energy unless they say so. The slab is Ir80, with its lowest 48 atoms held, in a cell of 1.19 nm² by 22.5 Å, with a dipole correction. Its k-mesh is 2×2 shifted for structures and 3×3 shifted for energies, which are extrapolated from a Gaussian smearing of 0.2 eV. Each energy had a search for lower electronic states. rev-vdW-DF2's also tested for a magnet, and the other methods have spin only where it found one. Wavenumbers are with the slab held still, so by the reduced mass the stretch of a bond to one of its atoms is too low, by up to about half where that atom is much the lighter. Reactants and products are each at their lowest found, and apart, from runs that aren't among those timed here. Free molecules and solids were relaxed in rev-vdW-DF2 too, in cells and meshes of their own, and each method has one cutoff for them and the slab. Atoms count as bonded within 1.22 times the sum of their covalent radii plus 0.1 Å, and hollows of different stacking aren't told apart.", "search": "The learned potential PET-MAD began 18 scans and 40 guesses with the bonds half made, and refined the lowest, which it also tried at 24 other places. Another learned potential climbed from 32 copies of the lowest tops. DFT tried 1 of the lowest paths, and a lower one may exist. Moves between sites and conformers are taken to be faster than the step. One calculator jumped between all these structures, which is the likely cause of any warning on its trajectory's energy.", "known_errors": ["Against 15 barriers of small molecules on Ru, Rh, Ir and NiAl, derived from measurements (three are those of functionals that match molecular beams, one of them RPBE), the mean absolute error was 0.41 eV (46% of the mean size) in rev-vdW-DF2, 0.50 (55%) in r²SCAN+rVV10, 0.35 (39%) in optB88-vdW and 0.16 (18%) in RPBE. On average rev-vdW-DF2 put the 7 from the gas 0.56 eV (77%) too low, the 5 splittings on the surface 0.29 eV (31%) too low and the 3 recombinations 0.28 eV (22%) too high. In rev-vdW-DF2, 29 differences between them of over 0.2 eV (0.87 on average) were 58% off, and 86% had the right sign. So rev-vdW-DF2 missed our pass mark (0.2 eV and 25%, with differences under 50% off and 85% right in sign). RPBE met it. Trends between faces are barely tested. No measured case had a halogen, a precursor or a large ligand, or was on Mo or a silicide.", "A random 162 steps were searched again on PET-MAD alone, about three times as hard and from another seed. In rev-vdW-DF2 its top was over 0.1 eV lower (about 14% of a typical barrier) in 24, and that much higher in 11. Only 10 of the lower ones were converged saddles that lead to the products, and those were at most 0.5 eV lower.", "As a test of the program alone, VASP made r²SCAN+rVV10 single points on the same structures for 1099 steps of smaller fragments without spin. Its barriers differed from our DFT code's by a mean 0.004 eV (0.6% of their mean size), and by at most 0.03."], "outcome": "The top is a saddle that was converged on DFT's forces, with a negative curvature along its mode. DFT relaxations from its two sides gave the structures before and after it. Those could stop at 0.05 eV/Å, so either may be a shelf and no true minimum.", "top_above_the_reactants_eV": {"rev-vdW-DF2": 0.71, "r²SCAN+rVV10": 0.65, "optB88-vdW": 0.75, "RPBE": 0.75, "range": "0.10 eV, 14% of their mean size (0.10 eV without RPBE)"}, "top_above_the_free_molecule_eV": {"rev-vdW-DF2": -1.57, "r²SCAN+rVV10": -1.87, "optB88-vdW": -1.39, "RPBE": -0.74, "range": "1.13 eV, 81% of their mean size (0.48 eV without RPBE)", "signs": "agree"}, "reaction_energy_eV": {"rev-vdW-DF2": 0.0, "r²SCAN+rVV10": -0.14, "optB88-vdW": 0.03, "RPBE": 0.03, "range": "0.17 eV, of values near zero (0.17 eV without RPBE)", "signs": "too near zero to tell"}, "rates": {"about": "By transition-state theory, at kT/h over the highest in free energy of the top and the two sides, with no tunnelling, diffusion or count of equivalent paths. Where two fragments meet, a constant is per site, and is to be multiplied by both coverages. The adsorbate's atoms vibrate harmonically on a rigid slab, with imaginary modes and those under 50 cm⁻¹ raised to that, which understates the entropy of what is loosely bound.", "°C": [200, 300, 400], "forward": {"rev-vdW-DF2_zero_point_change_to_the_top_eV": -0.13, "rev-vdW-DF2_prefactor_over_the_top_at_300_°C_per_s": "1.1e+13", "log10_rate_constant_per_s": {"rev-vdW-DF2": [6.8, 7.9, 8.7], "r²SCAN+rVV10": [7.4, 8.4, 9.2], "optB88-vdW": [6.4, 7.6, 8.5], "RPBE": [6.4, 7.6, 8.5], "range": [1.0, 0.8, 0.7], "range_without_RPBE": [1.0, 0.8, 0.7]}}, "backward": {"rev-vdW-DF2_zero_point_change_to_the_top_eV": 0.0, "rev-vdW-DF2_prefactor_over_the_top_at_300_°C_per_s": "6.4e+12", "log10_rate_constant_per_s": {"rev-vdW-DF2": [5.2, 6.6, 7.5], "r²SCAN+rVV10": [4.3, 5.8, 6.9], "optB88-vdW": [5.2, 6.5, 7.5], "RPBE": [5.2, 6.5, 7.5], "range": [0.9, 0.8, 0.6], "range_without_RPBE": [0.9, 0.8, 0.6]}}, "from_the_gas": {"about": "Of an ideal gas that is trapped at every collision, and then either leaves or takes this step, on 15 sites a nm².", "collisions_per_site_and_s_at_10_Pa": [16000.0, 14000.0, 13000.0], "log10_chance_per_collision": {"rev-vdW-DF2": [0.0, 0.0, 0.0], "r²SCAN+rVV10": [0.0, 0.0, 0.0], "optB88-vdW": [0.0, 0.0, 0.0], "RPBE": [0.0, 0.0, 0.0], "range": [0.0, 0.0, 0.0], "range_without_RPBE": [0.0, 0.0, 0.0]}}}, "in_rev-vdW-DF2": {"apart": {"HCN*": "C to 2 Ir; N to 2 Ir", "CN*": "C to 2 Ir; N to 2 Ir", "H*": "H to 2 Ir"}, "along_the_path": {"before": {"eV_against_the_top_on_the_structures_mesh": -0.69, "parting_C1–H2_Å": 1.1, "bonded": "C to 2 Ir; N to 2 Ir"}, "top": {"eV_against_the_top_on_the_structures_mesh": 0.0, "parting_C1–H2_Å": 1.44, "bonded": "C to 2 Ir; H to 1 Ir; N to 2 Ir"}, "after": {"eV_against_the_top_on_the_structures_mesh": -0.72, "parting_C1–H2_Å": 2.96, "bonded": "C to 2 Ir; H to 2 Ir; N to 2 Ir"}}, "at_the_top": {"bonds_to_the_slab_Å": {"C1–Ir(s)": [1.98, 2.08], "H2–Ir(s)": [1.71], "N3–Ir(s)": [2.05, 2.06]}, "own_bonds_Å": {"C1–N3": 1.31}, "bader_charge_e": -0.66, "bader_charges_e": {"C1": 0.31, "H2": 0.04, "N3": -1.0}, "work_function_eV": {"clean": 5.81, "with_it": 5.76}, "d_band_centre_of_the_bonded_atoms_when_clean_eV": -2.02, "largest_move_of_a_slab_atom_Å": 0.19, "wavenumbers_cm-1": "773i 303 384 438 465 520 718 1236 1760", "structure_Å": "C1 0.00 0.00 1.24; H2 -1.12 -0.71 1.80; N3 -0.04 1.30 1.42; Ir(s) -1.50 -0.94 0.15; Ir(s) 1.36 -0.89 0.11; Ir(s) -1.49 1.91 0.09; Ir(s) 1.40 1.90 0.09"}}, "notes": ["No barrier was sought between the gas and its adsorbed state."], "run_times": ["a search for a fragment's poses with the learned potential PET-MAD (83 atoms): 214 s on 16 vCPUs (Intel Xeon).", "a search for a step's saddles with the learned potential PET-MAD (83 atoms): 905 s on 16 vCPUs (Intel Xeon).", "rev-vdW-DF2 search for a saddle and its ends in our DFT code, with the learned potential PET-MAD choosing the steps (83 atoms): 705 s on 16 vCPUs (AMD EPYC).", "rev-vdW-DF2 relaxation of a slab in our DFT code (80 atoms): 58 s on 16 vCPUs (Intel Xeon).", "rev-vdW-DF2 single point on a slab in our DFT code, with a search for lower electronic states, 3 runs (80 to 83 atoms): 42 to 414 s each on 16 vCPUs (AMD EPYC).", "r²SCAN+rVV10 single point on a slab in our DFT code, with a search for lower electronic states, 2 runs (80 to 83 atoms): 184 to 428 s each on 16 vCPUs (AMD EPYC, Intel Xeon).", "optB88-vdW single point on a slab in our DFT code, with a search for lower electronic states, 2 runs (80 to 83 atoms): 99 to 134 s each on 16 vCPUs (Intel Xeon).", "RPBE single point on a slab in our DFT code, with a search for lower electronic states, 2 runs (80 to 83 atoms): 45 to 84 s each on 16 vCPUs (AMD EPYC, Intel Xeon).", "searches for saddles and their ends with a learned potential, and not DFT (83 atoms): 18 s on one shared H100.", "rev-vdW-DF2 force constants of an adsorbate by finite differences in our DFT code (83 atoms): 289 s on 16 vCPUs (AMD EPYC)."]}